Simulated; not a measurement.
{"series": "RuCl2(CO)3* + Si* → RuCl(CO)3* + SiCl* on Ru(0001)", "what_changes": "the layer that covers the face", "about": "These values are gathered from the members' own records, and the series may have further members that aren't given here. A pair of members is compared in the methods that have both. The methods disagree on it if two put it in opposite orders, each by more than any stated margin, and it's otherwise too close to tell if one is within that margin. Signs are counted likewise. A percentage is null where the mean size is within the margin. Agreement between methods doesn't show that they're right.", "quantities": [{"quantity": "the top above the reactants, in eV", "methods_and_checks": ["Plane-wave PAW DFT. rev-vdW-DF2 made the structures and vibrations, from starts that learned potentials proposed, and r²SCAN+rVV10, optB88-vdW and RPBE are single points on those structures. optB88-vdW is close kin to rev-vdW-DF2, so their agreement shows little. RPBE has no dispersion, so it binds large fragments too weakly, to the slab and to each other. A star marks what is adsorbed. Energies are electronic, with no zero-point energy unless they say so. PET-MAD ran with D3 dispersion. A covered cell keeps its whole layer, and no barrier to getting through that is counted. Against 15 barriers of small molecules on Ru, Rh, Ir and NiAl, derived from measurements (three are those of functionals that match molecular beams, one of them RPBE), the mean absolute error was 0.41 eV (46% of the mean size) in rev-vdW-DF2, 0.50 (55%) in r²SCAN+rVV10, 0.35 (39%) in optB88-vdW and 0.16 (18%) in RPBE. On average rev-vdW-DF2 put the 7 from the gas 0.56 eV (77%) too low, the 5 splittings on the surface 0.29 eV (31%) too low and the 3 recombinations 0.28 eV (22%) too high. In rev-vdW-DF2, 29 differences between them of over 0.2 eV (0.87 on average) were 58% off, and 86% had the right sign. So rev-vdW-DF2 missed our pass mark (0.2 eV and 25%, with differences under 50% off and 85% right in sign). RPBE met it. Trends between faces are barely tested. No measured case had a halogen, a precursor or a large ligand, or was on Mo or a silicide. That check is of clean faces. Among spectators only two values were checked, water's binding among O on Ru and CO's barrier to burning among O on Rh (with 0.44 of a layer, against the measured 0.5), and the mean absolute error was 0.18 eV (20% of the mean size) in rev-vdW-DF2, 0.33 (37%) in r²SCAN+rVV10, 0.18 (21%) in optB88-vdW and 0.27 (30%) in RPBE. These are too few for a pass."], "members": [{"member": "none", "note": "On the lowest proposed path DFT couldn't converge this step's saddle, so the barrier is only an estimate, which may be too high or too low.", "rev-vdW-DF2": 0.56, "r²SCAN+rVV10": 0.51, "optB88-vdW": 0.61, "RPBE": 0.65}, {"member": "Si*, 20 in the cell, or 12.6 a nm²", "note": "Its own record lists doubts. ", "rev-vdW-DF2": 0.89, "r²SCAN+rVV10": 1.21, "optB88-vdW": 0.84, "RPBE": 0.96}], "agreement": {"margin": 0.05, "all methods but RPBE": {"on_each_member's_sign": {"agree": 2, "disagree": 0}, "on_each_pair's_order": {"agree": 1, "disagree": 0}}, "all methods": {"on_each_member's_sign": {"agree": 2, "disagree": 0}, "on_each_pair's_order": {"agree": 1, "disagree": 0}}, "r²SCAN+rVV10 against rev-vdW-DF2": {"on_each_member's_sign": {"agree": 2, "disagree": 0}, "on_each_pair's_order": {"agree": 1, "disagree": 0}, "mean_difference": 0.135, "mean_absolute_difference_as_percent_of_the_mean_size": 25.5, "mean_absolute_difference_in_changes_between_members_as_percent_of_their_mean_size": 112.1}, "optB88-vdW against rev-vdW-DF2": {"on_each_member's_sign": {"agree": 2, "disagree": 0}, "on_each_pair's_order": {"agree": 1, "disagree": 0}, "mean_difference": 0.0, "mean_absolute_difference_as_percent_of_the_mean_size": 6.9, "mean_absolute_difference_in_changes_between_members_as_percent_of_their_mean_size": 30.3}, "RPBE against rev-vdW-DF2": {"on_each_member's_sign": {"agree": 2, "disagree": 0}, "on_each_pair's_order": {"agree": 1, "disagree": 0}, "mean_difference": 0.08, "mean_absolute_difference_as_percent_of_the_mean_size": 11.0, "mean_absolute_difference_in_changes_between_members_as_percent_of_their_mean_size": 6.1}}}]}